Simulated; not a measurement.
{"formula": "Sr3Mn4Ge4", "space_group": "I-43m", "property": "magnetic ground state among collinear orders", "method": {"name": "r²SCAN", "program": "dft", "known_error": "On metals of V to Ni other than oxides and halides in our tests, it told rightly whether a magnet has a net moment or is an antiferromagnet in 82 of 96, made strong magnets' net moments 14% too large on average, and gave moments to 13 of 22 that have no magnetic order. Its competing phases and elements may have used any of our builds. Put on one zero, their energies agreed within 0.13 meV per atom in nine of ten, but about one magnetic run in fifty ended in another state."}, "notes": ["The moments are spins alone, and a site's is that within a sphere whose radius is about 0.4 of its atom's shortest bond.", "Plain r²SCAN's moments in the antiferromagnetic metals that we tested were about right where the measured ones are large, but 1 to 2 μB too high where those are about 2 μB or less. Plain r²SCAN also gives moments, small or large, to many metals that have no magnetic order.", "r²SCAN's large moments on Mn made several metals' volumes over 5% too large in our tests."], "caution": "Some of these results are doubtful; see the notes after them.", "structure": {"cell": {"a": 7.926}, "sites": [["Sr", "6b", 0, 0.5, 0.5], ["Mn", "8c", 0.1282, 0.1282, 0.1282], ["Ge", "8c", 0.3119, 0.3119, 0.3119]], "relaxed_in": "r²SCAN", "starting_structure": "a calculated one from the Alexandria database"}, "values": {"magnetic_order": "antiferromagnetic", "kind_of_order_is_decided_in_this_method": true, "net_moment_μB_per_formula_unit": 0.0, "site_moments_μB": {"Mn": [3.71, -3.71], "Ge": [0.09, -0.09]}, "list_of_orders": [{"order": "the ground state's order (spins opposed in 2/3 of the Mn–Mn pairs at 2.85 Å and 1/3 at 4.85 Å)", "energy_meV_per_magnetic_atom": -45}, {"order": "spins opposed in 2/3 of the Mn–Mn pairs at 2.85 Å and half at 4.85 Å", "energy_meV_per_magnetic_atom": -15.5}, {"order": "spins opposed in half of the Mn–Mn pairs at 2.85 Å and half at 4.85 Å", "energy_meV_per_magnetic_atom": -15.1}, {"order": "parallel spins", "energy_meV_per_magnetic_atom": 0}]}, "ground_state": {"method": "r²SCAN", "program": "dft", "energy_above_hull_meV_per_atom": 80}, "notes_on_the_results": {"notes": ["By their coarse meshes of k-points, the list's energies can be several meV off.", "Spins are opposed in 2/3 of the Mn–Mn pairs at 2.87 Å. The spins form (100) layers 2.0 Å apart, two up and two down.", "This is the lowest state found from seven collinear starts. The list's distances and energies, per Mn, are from rougher runs with fewer k-points, on the structure relaxed from parallel spins. With the two compared states relaxed and with the full k-points, this state lies 51 meV per Mn below parallel spins. The list leaves out further states, from +12.2 up.", "In its magnetic order, a distortion strains the crystal by up to 0.8%, which is averaged out in the structure that is given."]}}